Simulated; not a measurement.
{"formula": "ErNi2B2C", "space_group": "I4/mmm", "property": "orbital make-up of the electronic states", "method": {"name": "r²SCAN, with Löwdin's projections of the states", "program": "our DFT code", "known_error": "In our tests on 61 crystals, our DFT code and VASP agreed within 0.05 eV on a centre and 1 point on a share nine times in ten, but another choice of orbitals often changes a share by 10 to 60% of itself, and typically moves a centre by 0.1 eV, or by 0.3 for an early metal's d and 0.7 for a metal's p."}, "notes": ["Our DFT code projects the states on free atoms' orbitals, made orthogonal by Löwdin's method, and our own script averages over energy, so counts and shares are approximate.", "A shell's centre is the mean energy of the middle 80% of its filled states, over all its element's atoms, and its marks are the means around their 10% and 90% points. Its count includes its share of the bonds, so a formally empty shell has one too.", "Energies are from the Fermi level, and states are counted down to −12 eV, or −17 for Er 5d, B 2p and C 2p. A shell may have gaps between its marks, so its centre is a mean and needn't be a level. Weight in a distant band can pull a mark far out, and the centre too.", "Densities of states are of both spins, and are converged to about 5%, except beside narrow peaks and in dips. Those at the Fermi level are averaged over about 0.1 eV, so beside a steep edge they take in its tail.", "The rest of the states lies in shells that aren't named, such as most elements' outer s, or in no orbital, as between the atoms. Most metals' empty p shells aren't projected on, so their neighbours' counts and shares take in part of that weight.", "The d shell of Er is wide enough to take in part of the neighbours' states, so its weight in the filled states and at the Fermi level can be too high.", "The remaining notes are on the crystal's structure and ground state.", "Er is calculated as trivalent, with its 4f electrons held in the core, so their moment and levels are left out. Its PAW file is pslibrary's, regenerated with an added f projector that was set by agreement with VASP."], "values": {"filled_shells": {"Er 5d": {"electrons_per_atom": 2.0, "centre_eV": -4.23, "lower_mark_eV": null, "upper_mark_eV": -0.8}, "Ni 3d": {"electrons_per_atom": 8.7, "centre_eV": -2.66, "lower_mark_eV": -4.8, "upper_mark_eV": -1.4}, "B 2p": {"electrons_per_atom": 2.6, "centre_eV": -5.01, "lower_mark_eV": -9.1, "upper_mark_eV": -2.0}, "C 2p": {"electrons_per_atom": 3.4, "centre_eV": -5.14, "lower_mark_eV": -9.9, "upper_mark_eV": -1.6}}, "states_at_the_fermi_level_per_eV_per_atom": 0.55, "mean_states_per_eV_per_atom_in_ranges_from_the_fermi_level": {"−1.5 to 0 eV": 0.31, "−0.3 to 0 eV": 0.33, "0 to 0.3 eV": 0.56, "0 to 1.5 eV": 0.33}, "shares_at_the_fermi_level_percent": {"Ni 3d": 50, "Er 5d": 17, "B 2p": 16, "C 2p": 3, "the rest": 14}, "states_at_the_fermi_level_per_eV_per_atom_of_its_element": {"Er 5d": 0.55, "Ni 3d": 0.82, "B 2p": 0.27, "C 2p": 0.11}}, "structure": {"cell": {"a": 3.481, "c": 10.459}, "sites": [["Er", "2a", 0, 0, 0], ["Ni", "4d", 0, 0.5, 0.25], ["B", "4e", 0, 0, 0.3577], ["C", "2b", 0, 0, 0.5]], "relaxed_in": "r²SCAN", "starting_structure": "a calculated one from the Materials Project"}, "ground_state": {"method": "r²SCAN", "program": "our DFT code", "energy_above_hull_meV_per_atom": 0, "magnetic_order_without_4f_moments": "none"}, "notes_on_the_results": {"notes": ["Part of Er 5d lies far down, among the s bands, which pull its lower mark down to −11.7 eV, so that isn't given as a value.", "Within 1.5 eV of the Fermi level the density of states, per eV and atom and averaged over about 0.1 eV, is highest (1.01) at the lower end of that range. Within 1.5 eV of the Fermi level it is lowest (0.14) at −0.45 eV."]}, "run_times": {"this_property": ["Our DFT code, r²SCAN single point with density of states (6 atoms, 11×11×11 k-mesh, 20×20×20 k-mesh for the density of states): 13 s on 16 vCPUs (AMD EPYC)."]}}